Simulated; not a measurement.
{"material": "amorphous Hf₇₁Y₂₉ oxide", "family": "amorphous high-κ oxides", "design": {"base": "Hf", "second": "Y", "second_percent": 29, "third": null, "third_percent": 0, "fourth": null, "fourth_percent": 0, "nitrogen": 0}, "nominal_atomic_percent": {"Hf": 24.87, "O": 64.97, "Y": 10.16}, "method": "The learned potential PET-MAD-S 1.6 cooled 6 melts of about 99 atoms (starting temperature 4400 to 4500 K) at 96 to 99 K/ps, with its pressure corrected to DFT's, to 45% of their starting temperature, and then to 300 K in a few ps. r²SCAN+rVV10 then relaxed each glass's atoms and volume at 0 K. Springs kept the hot anions from pairing. So fast a quench leaves more disorder than a real glass has, and the composition may really crystallise or unmix. VASP then calculated the cells in r²SCAN+rVV10 at one k-point, without spin. A cell counts as relaxed if no force is over 0.15 eV/Å. A learned potential proposes how the ions follow a strain or a field, and directions in which it slides are pinned. That can leave one cell's modulus a fifth too high. The moduli are Voigt's averages, an upper bound. Neighbours are counted within 1.32 times the cation's usual distance to its three nearest anions, and their means are over the cations. The mean bond length averages each kind of bond's median. The formation energy is from the elements' crystals and molecules, whose runs had their own cutoff and k-meshes, with no correction. The electrons' responses are plain r²SCAN's. The spectrum is of independent electrons on a finer mesh, with the empty bands raised by HSE06's shift. Tauc's line is fitted where α is 30,000 to 200,000 per cm, and no gap is given where it ends well below the cells' lowest transitions. The index is at 633 nm, from ε∞ in a finite field, with that spectrum's dispersion.", "check_against_measurements": {"summary": "Against measurements on dense films and bulk glasses of oxides and oxynitrides, this method's mean error, and its root-mean-square error in a change, were: density 1% low and 5% (45 cases); Young's modulus 18% low and 21% (29 cases); index 1% high and 3% (34 cases); dielectric constant κ 3% low and 37% (76 cases); Tauc gap 13% low and 23% (31 cases, and 1 with no value). Over amorphous materials of all sorts, they were 1% high and 2% for 50 bond lengths, and 1% high and 13% for 53 coordination numbers. No formation energy or thermal conductivity was compared.", "properties": {"density": {"bar": "met", "least_change_taken_as_resolved": "12%"}, "Young's modulus": {"bar": "missed, with an error in a change of 21% (23% among films), against a bar of 11% and 64% for predicting no change", "least_change_taken_as_resolved": "26%"}, "refractive index": {"bar": "missed, with an error in a change of 4.1% among films, against a bar of 3.5% and 19% for predicting no change", "least_change_taken_as_resolved": "7%"}, "dielectric constant κ": {"bar": "missed, with an error in a change of 37% (45% among films), against a bar of 15% and 90% for predicting no change", "least_change_taken_as_resolved": "57%"}, "Tauc gap": {"bar": "missed, with an error in a change of 23%, against a bar of 9% and 39% for predicting no change", "least_change_taken_as_resolved": "26%"}, "mean bond length": {"bar": "missed, with an error in a change of 2.7% among films, against a bar of 2% and 22% for predicting no change", "least_change_taken_as_resolved": "4%"}, "mean coordination number": {"bar": "missed, with an error in a change of 13% (15% among films), against a bar of 10% and 69% for predicting no change", "least_change_taken_as_resolved": "17%"}}}, "density_g_per_cm3": {"mean": 8.383, "standard_error": 0.068, "cells": 6}, "youngs_modulus_gpa": {"mean": 138.288, "standard_error": 2.842, "cells": 6}, "refractive_index": {"mean": 2.074, "standard_error": 0.009, "cells": 4}, "static_dielectric_constant": {"mean": 20.415, "standard_error": 0.325, "cells": 4}, "tauc_gap_ev": {"mean": 5.371, "standard_error": 0.073, "cells": 4}, "mean_coordination": {"mean": 6.534, "standard_error": 0.057, "cells": 6}, "mean_bond_length_angstrom": {"mean": 2.173, "standard_error": 0.003, "cells": 6}, "formation_energy_ev_per_atom": {"mean": -3.781, "standard_error": 0.004, "cells": 6}, "reuss_lower_bound_on_youngs_modulus_gpa": 118.994, "neighbours": {"Hf": {"O": {"number": 6.27, "median_distance_angstrom": 2.097}}, "O": {"Hf": {"number": 2.404, "median_distance_angstrom": 2.097}, "Y": {"number": 1.117, "median_distance_angstrom": 2.337}}, "Y": {"O": {"number": 7.183, "median_distance_angstrom": 2.337}}}, "spectrum": {"note": "Near and below the gap it includes the defect states that so fast a quench leaves.", "photon_energy_ev": [4.4, 4.9, 5.4, 5.9, 6.4, 6.9, 7.4, 7.9, 8.4], "epsilon_2": [0.0, 0.001, 0.045, 0.337, 1.1, 2.348, 3.811, 4.848, 5.341]}, "notes_on_the_results": {"remarks": ["HSE06's highest filled and lowest empty levels at Γ, which may be a defect's, lie 4.86, 5.22, 5.11, 5.05 eV apart in the cells. It puts the six levels on each side of the gap 1.08 eV further apart, on average, than r²SCAN does.", "Tauc's line is fitted to the cells' mean r²SCAN spectrum of independent electrons, raised by that much, where α is 30,000 to 200,000 cm⁻¹. α first reaches 10,000 cm⁻¹ at 5.55 eV and 100,000 cm⁻¹ at 6.30 eV.", "The cells' own indices are 2.063, 2.095, 2.084, 2.054, and those cells' mean density is 8.407 g/cm³."]}, "run_times": ["melt and quench on the learned potential PET-MAD-S 1.6 (with VASP's single points, to correct its pressure), 5 runs (97 to 100 atoms): 4,051 to 10,720 s each on 4 vCPUs (AMD EPYC, Intel Xeon).", "r²SCAN+rVV10 relaxation in VASP, 6 runs (97 to 100 atoms): 378 to 1,095 s each on 16 vCPUs (AMD EPYC, Intel Xeon).", "r²SCAN response to a field in VASP, 4 runs (97 to 100 atoms): 958 to 2,003 s each on 16 vCPUs (AMD EPYC, Intel Xeon).", "r²SCAN+rVV10 force constants in VASP, 4 runs (97 to 100 atoms): 300 to 747 s each on 16 vCPUs (AMD EPYC).", "r²SCAN+rVV10 elastic constants in VASP, 6 runs (97 to 100 atoms): 852 to 1,423 s each on 16 vCPUs (AMD EPYC, Intel Xeon).", "HSE06 levels in VASP, 4 runs (97 to 100 atoms): 269 to 368 s each on 16 vCPUs (AMD EPYC).", "r²SCAN optical spectrum in VASP, 4 runs (97 to 100 atoms): 482 to 934 s each on 16 vCPUs (AMD EPYC, Intel Xeon).", "melt and quench on the learned potential PET-MAD-S 1.6 (97 atoms): 6,568 s on 4 vCPUs (AMD EPYC)."]}